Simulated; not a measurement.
{"formula": "LaRh6GeSi3", "space_group": "P-6m2", "property": "relaxed structure and formation energy", "method": {"name": "r²SCAN", "program": "dft", "known_error": "On alloys and other crystals with few anions or none in our tests, it missed measured formation enthalpies by 0.05 eV per atom and volumes by 1.5% on average. Its competing phases and elements may have used any of our builds. Put on one zero, their energies agreed within 0.13 meV per atom in nine of ten, but about one magnetic run in fifty ended in another state."}, "notes": ["A learned potential took the relaxation's first steps, and DFT finished it. No distortion of lower symmetry was looked for, except any that an order of spins or orbitals brings, so the crystal may be unstable against one.", "The hull is built from a list of measured and predicted phases of these elements, in the same method. Most of those were relaxed by a learned potential and then loosely by DFT, which in a few left the potential's cell as it was.", "In our tests the cohesive energies of 22 transition metals missed by 0.4 eV per atom on average, and a compound carries its elements' errors in proportion.", "The states at the Fermi level are averaged over about 0.1 eV.", "A label such as Rh1 counts that element's sites, in the structure's order.", "The formation energy is relative to double hcp La, fcc Rh, diamond Ge and diamond Si.", "Our list of phases has no other structure of this formula, so none was compared."], "structure": {"cell": {"a": 7.059, "c": 3.833}, "sites": [["La", "1a", 0, 0, 0], ["Rh", "3j", 0.5349, 0.4651, 0], ["Rh", "3k", 0.1977, 0.8023, 0.5], ["Ge", "1c", "1/3", "2/3", 0], ["Si", "3k", 0.796, 0.204, 0.5]], "relaxed_in": "r²SCAN", "before_relaxation": {"source": "a calculated one from the Open Quantum Materials Database", "space_group": "P-6m2", "cell": {"a": 7.123, "c": 3.851}, "sites": [["La", "1a", 0, 0, 0], ["Rh", "3j", 0.535, 0.465, 0], ["Rh", "3k", 0.1967, 0.8033, 0.5], ["Ge", "1c", "1/3", "2/3", 0], ["Si", "3k", 0.7969, 0.2031, 0.5]]}}, "values": {"formation_energy_eV_per_atom": -0.933, "energy_above_hull_meV_per_atom": 42, "cohesive_energy_eV_per_atom": 5.88, "band_gap_eV": 0.0, "states_at_fermi_level_per_eV_per_atom": 0.32, "unenhanced_sommerfeld_coefficient_mJ_per_K2_per_mol_of_atoms": 0.76, "density_g_per_cm3": 9.17, "volume_Å3_per_atom": 15.04, "magnetic_order": "none", "dimensions_of_bonding": 3, "is_polar": false, "nearest_neighbours_Å": {"Rh–Ge": 2.46, "Rh–Si": 2.46, "La–Rh": 3.08}, "neighbours": {"La": "12 Rh (6 at 3.08 and 6 at 3.56 Å), 6 Si at 3.15 Å and 2 La at 3.83 Å", "Rh1": "1 Ge at 2.46 Å, 4 Si at 2.49 Å, 6 Rh (2 at 2.79 and 4 at 2.90 Å) and 2 La at 3.56 Å", "Rh2": "2 Si at 2.46 Å, 2 Ge at 2.53 Å, 6 Rh (2 at 2.87 and 4 at 2.90 Å) and 2 La at 3.08 Å", "Ge": "9 Rh (3 at 2.46 and 6 at 2.53 Å) [tricapped trigonal prism]", "Si": "6 Rh (2 at 2.46 and 4 at 2.49 Å), 2 Si at 2.74 Å and 2 La at 3.15 Å"}, "shortest_distances_of_other_pairs_Å": {"Ge–Ge": 3.83}, "lowest_mixture_of_other_formulas": [{"formula": "LaRh6Si4", "space_group": "P-6m2", "share_of_atoms": 0.667, "formation_energy_eV_per_atom": -1.026, "structure_is_by_analogy": true}, {"formula": "LaRh6Ge3Si", "space_group": "P-6m2", "share_of_atoms": 0.333, "formation_energy_eV_per_atom": -0.873, "structure_is_from": "OQMD"}], "energy_above_that_mixture_meV_per_atom": 42}, "notes_on_the_results": {"notes": ["No lower state came from starting with parallel spins."]}, "run_times": {"relaxation_and_ground_state": ["The learned potential PET-MAD, first guess at the structure, which DFT may not use (11 atoms): 13 s on 4 vCPUs (AMD EPYC).", "r²SCAN single point, 5 runs (11 atoms): from 10 s (96 k-points, spin-polarised) to 23 s (637 k-points) on 4 vCPUs (AMD EPYC), summing to 78 s.", "r²SCAN relaxation (11 atoms, 270 k-points, 5 steps): 28 s on 4 vCPUs (AMD EPYC).", "r²SCAN single point with band energies (11 atoms, 360 k-points, bands at 144 k-points): 13 s on 16 vCPUs (AMD EPYC).", "Together these used 11 vCPU-minutes."]}}